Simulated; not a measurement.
{"material": "amorphous SiO₂/largely crystalline HfO₂ with an oxide layer of 50% Nb and 50% P", "family": "dipole layers between amorphous silica and largely crystalline hafnia", "design": {"dopant": "P", "codopant": "Nb", "share": 50}, "added_cations_1e14_per_cm2": {"Nb": 3.63, "P": 3.63}, "method": "Learned potentials made this structure. NEP89 quenched the two films, and PET-MAD relaxed them, and then, with every mass set to 25 u, melted the middle of the stack at 5000 K, held it at 3200 K for 4.5 ps, cooled it to 1400 K in 9 ps and then to 100 K, and relaxed it. r²SCAN at 500 eV (PAW, Γ point, dipole correction) then relaxed it for up to 12 steps, towards 0.12 eV/Å. Atoms tagged 0 stayed where the potentials put them, and those tagged 2 moved as one body. The undoped stacks' and crystalline oxides' values were calculated beforehand in the DFT code, with the same PAW files. A threshold shift is the vacuum step of a blank, which is the same stack with a layer of HfO₂, less this stack's. In trials with P alone, no chain of bonds joined the silica to the hafnia in 3 of 16 cells. The shift of such a cell is that of two separate faces with the oxide between them, and not of a bonded gate stack.", "check_against_measurements": "This method missed its check: for six elements, differences between mean shifts were 0.32 V off, where 0.25 was allowed and predicting no change gives 0.44. That supports a large change's direction, and not its size. The other quantities are unchecked. No measured shift was compared for Nb. No measured shift was compared for P.", "limits": "There is no silicon channel, gate metal or fixed charge, and the layer was put at the interface by hand. The potentials have no explicit long-range electrostatics. PET-MAD's energies favour large dipoles more than r²SCAN's do, so it probably exaggerates differences between layers. The slab's free faces can set its gap. The melt's height is fixed by an assumed volume for each oxide, which the added thickness mostly repeats.", "note": "This is one small glass. Its step scatters from glass to glass by 0.6 to 1.2 V, depending on the layer, so only the mean of many is a prediction. A state's shares are as the DFT code divides it among the atoms, and another division would give other shares.", "zero_of_the_shifts": "The blank only adds HfO₂ to HfO₂, which should shift nothing, yet its vacuum step lies 0.26 ± 0.05 V from that of the stack with no layer, for an unknown cause. So the zero of these shifts is unsure by about that much, and those from the blank were mostly more negative than the measured ones.", "threshold_shift_of_all_cells_V": {"mean": -0.368, "standard_error": 0.099, "cells": 125, "mean_from_the_stack_with_no_layer": -0.098}, "r2SCAN": {"vacuum_step_hafnia_less_silica_eV": -0.921, "slab_gap_eV": 3.129, "highest_filled_state_shares": {"O": 0.94, "Si": 0.0, "Hf": 0.04, "P": 0.01, "Nb": 0.0}, "lowest_empty_state_shares": {"O": 0.32, "Si": 0.02, "Hf": 0.0, "P": 0.0, "Nb": 0.65}, "threshold_shift_V": -1.465, "largest_force_left_eV_per_angstrom": 0.095, "dopants": {"Nb": {"effective_coordination_number": 4.71, "oxygen_bond_angstrom": 1.921, "share_of_its_oxygens_on_Si": 0.5, "share_of_its_oxygens_on_Hf": 0.2}, "P": {"effective_coordination_number": 3.88, "oxygen_bond_angstrom": 1.531, "share_of_its_oxygens_on_Si": 0.0, "share_of_its_oxygens_on_Hf": 0.43}}, "Si_O_Si_bridges": 43, "oxygens_on_one_Si": 10, "O_O_bonds": 0}, "structure_from_the_learned_potentials": {"cell_angstrom": [10.5, 10.5, 30.0], "elements": "O Si Si Si O O O Si O O O Si Si O Si O Si Si Si O Si O O Si O O O Si Si O O O O O Si O O Si O O Si O O O O Si O O Si O O O O Si O Si O O O Si Si O O Si O O O O O O O O Hf O O Hf O O O O Hf O O Hf Hf O Hf O O O Hf O Hf O O O O O Hf O Hf O O O Hf O O Hf O O Hf Hf O O Hf O O O O Hf Hf O O O O Hf O Hf O O Hf O O O Hf O O O Hf O Hf O O Hf O O P O O O O O O O O O Nb P O Nb O P O P Nb O O O O O O Nb", "tags": "1110001111100100011011100101100111000101100000110010101100000111001000012121221112122112221111122121211122121111212222112211112222121122222211211111111111111111111111111111", "positions_angstrom": [[4.16, 3.034, 12.728], [4.314, 4.103, 11.519], [6.631, 7.024, 9.157], [1.159, 3.825, 6.012], [6.919, 7.622, 6.028], [6.469, 1.469, 6.249], [10.381, 4.373, 10.09], [9.907, 4.344, 11.685], [0.266, 5.299, 15.693], [7.707, 0.32, 11.111], [2.108, 6.383, 14.0], [8.874, 3.632, 6.338], [10.361, 4.846, 8.513], [8.802, 5.295, 19.514], [3.841, 4.795, 5.816], [1.033, 4.197, 7.599], [7.846, 0.888, 6.927], [7.188, 1.294, 9.914], [4.26, 0.2, 9.938], [4.77, 3.497, 5.417], [7.234, 4.462, 10.736], [10.274, 1.009, 10.325], [6.587, 8.693, 12.51], [8.081, 8.376, 6.912], [1.217, 0.791, 8.249], [8.41, 4.939, 11.742], [1.856, 8.238, 7.43], [5.255, 8.3, 11.73], [0.588, 10.425, 9.453], [8.982, 2.022, 6.631], [10.392, 9.069, 8.881], [5.85, 4.615, 11.547], [1.632, 7.21, 11.54], [3.233, 5.241, 11.846], [2.26, 1.358, 7.146], [3.602, 4.779, 7.415], [3.718, 9.927, 8.639], [10.399, 1.437, 11.91], [2.317, 4.683, 5.224], [7.408, 2.907, 10.184], [1.114, 5.092, 14.335], [7.567, 8.204, 8.471], [1.594, 2.268, 5.997], [10.159, 4.002, 5.386], [4.715, 6.122, 5.494], [6.066, 3.047, 6.3], [2.18, 3.85, 14.523], [5.6, 1.022, 9.736], [0.318, 7.854, 7.905], [0.245, 6.421, 8.679], [1.488, 9.679, 10.636], [8.157, 9.908, 6.37], [3.754, 0.719, 13.791], [4.162, 3.597, 8.357], [9.646, 2.804, 12.044], [2.782, 6.61, 12.536], [7.372, 3.883, 5.776], [3.384, 2.216, 7.958], [7.768, 0.681, 8.512], [3.17, 9.232, 7.263], [5.41, 7.195, 6.504], [4.045, 3.769, 9.942], [7.324, 5.632, 9.595], [0.842, 8.597, 11.761], [5.585, 6.609, 8.019], [2.811, 0.039, 6.37], [5.727, 7.601, 10.363], [9.612, 7.793, 6.784], [8.996, 4.578, 7.66], [4.389, 8.449, 6.572], [5.712, 3.369, 7.872], [4.14, 7.524, 12.607], [4.224, 0.073, 24.348], [8.785, 8.474, 14.181], [5.697, 0.074, 22.963], [2.229, 0.053, 20.196], [2.932, 8.831, 24.72], [8.217, 7.072, 22.769], [6.938, 5.194, 21.213], [9.529, 7.986, 20.537], [8.976, 9.873, 20.906], [8.22, 3.573, 22.77], [1.808, 8.777, 21.2], [4.225, 3.574, 24.351], [6.809, 5.326, 23.254], [5.382, 7.262, 17.231], [6.479, 3.173, 17.228], [5.692, 7.075, 22.961], [0.126, 1.823, 24.771], [0.125, 8.825, 24.773], [4.197, 5.922, 18.461], [2.919, 4.416, 19.042], [8.022, 3.555, 20.564], [5.571, 4.603, 18.207], [1.114, 5.349, 21.067], [2.971, 0.075, 22.762], [5.372, 8.822, 24.776], [0.128, 0.18, 20.018], [9.477, 3.573, 24.351], [4.397, 9.651, 11.253], [1.558, 5.328, 23.249], [5.55, 1.751, 18.446], [2.788, 6.824, 17.062], [9.893, 8.033, 16.378], [1.562, 1.826, 23.247], [0.441, 7.077, 22.958], [8.176, 0.218, 19.335], [6.812, 1.824, 23.256], [6.852, 1.834, 21.076], [8.005, 4.445, 16.698], [9.688, 4.945, 17.461], [7.652, 6.85, 20.332], [5.697, 3.575, 22.964], [2.972, 6.945, 19.87], [1.561, 8.826, 23.246], [0.446, 0.075, 22.957], [0.123, 5.325, 24.773], [5.37, 5.325, 24.777], [5.466, 6.926, 19.972], [6.072, 0.425, 19.634], [9.474, 7.074, 24.35], [8.223, 0.068, 22.77], [4.263, 9.826, 20.315], [9.839, 2.682, 20.53], [8.014, 2.761, 18.671], [9.693, 1.627, 18.779], [2.969, 3.576, 22.766], [9.479, 0.072, 24.35], [8.183, 5.326, 24.724], [8.186, 1.826, 24.725], [0.87, 7.159, 20.167], [2.929, 5.33, 24.72], [7.572, 0.365, 13.965], [8.934, 10.27, 15.957], [6.81, 8.824, 23.254], [2.965, 7.084, 22.764], [0.444, 3.576, 22.958], [2.933, 1.827, 24.719], [4.222, 7.076, 24.349], [5.373, 1.824, 24.776], [4.151, 7.917, 21.03], [7.078, 8.87, 21.099], [8.183, 8.824, 24.727], [1.458, 3.663, 20.023], [1.995, 1.896, 20.929], [0.379, 6.522, 18.303], [1.845, 0.612, 16.946], [4.911, 3.139, 15.622], [9.36, 2.042, 14.886], [1.673, 9.301, 13.014], [9.734, 8.507, 11.724], [2.525, 1.563, 15.972], [3.18, 1.137, 10.661], [9.82, 0.272, 12.811], [1.435, 1.599, 12.461], [0.273, 3.469, 18.314], [1.342, 7.892, 17.138], [8.774, 8.757, 15.658], [7.199, 1.533, 16.125], [2.734, 0.261, 12.361], [6.138, 9.484, 18.106], [8.28, 1.094, 15.161], [1.464, 8.742, 18.744], [6.552, 8.141, 17.552], [8.289, 9.657, 12.564], [7.337, 8.344, 16.154], [1.872, 9.668, 16.347], [0.315, 4.933, 12.89], [0.394, 0.977, 17.253], [7.64, 7.487, 18.408], [2.599, 0.653, 18.3], [3.579, 2.6, 14.567]]}, "structure_after_r2SCAN": {"cell_angstrom": [10.5, 10.5, 30.0], "elements": "O Si Si Si O O O Si O O O Si Si O Si O Si Si Si O Si O O Si O O O Si Si O O O O O Si O O Si O O Si O O O O Si O O Si O O O O Si O Si O O O Si Si O O Si O O O O O O O O Hf O O Hf O O O O Hf O O Hf Hf O Hf O O O Hf O Hf O O O O O Hf O Hf O O O Hf O O Hf O O Hf Hf O O Hf O O O O Hf Hf O O O O Hf O Hf O O Hf O O O Hf O O O Hf O Hf O O Hf O O P O O O O O O O O O Nb P O Nb O P O P Nb O O O O O O Nb", "tags": "1110001111100100011011100101100111000101100000110010101100000111001000012121221112122112221111122121211122121111212222112211112222121122222211211111111111111111111111111111", "positions_angstrom": [[4.039, 3.088, 12.701], [4.294, 4.126, 11.497], [6.632, 7.019, 9.149], [1.159, 3.825, 6.012], [6.919, 7.622, 6.028], [6.469, 1.469, 6.249], [10.364, 4.356, 10.071], [9.895, 4.365, 11.658], [0.197, 5.602, 15.537], [7.732, 0.315, 11.034], [2.136, 6.44, 13.926], [8.874, 3.632, 6.338], [10.361, 4.846, 8.513], [8.689, 5.108, 19.164], [3.841, 4.795, 5.816], [1.033, 4.197, 7.599], [7.846, 0.888, 6.927], [7.184, 1.315, 9.888], [4.27, 0.228, 9.913], [4.77, 3.497, 5.417], [7.224, 4.456, 10.722], [10.327, 1.035, 10.349], [6.662, 8.639, 12.423], [8.081, 8.376, 6.912], [1.217, 0.791, 8.249], [8.39, 4.918, 11.732], [1.856, 8.238, 7.43], [5.29, 8.313, 11.691], [0.59, 10.433, 9.451], [8.982, 2.022, 6.631], [10.392, 9.069, 8.881], [5.846, 4.576, 11.538], [1.686, 7.244, 11.454], [3.269, 5.318, 11.768], [2.26, 1.358, 7.146], [3.602, 4.779, 7.415], [3.718, 9.927, 8.639], [10.461, 1.455, 11.938], [2.317, 4.683, 5.224], [7.432, 2.912, 10.164], [1.065, 5.215, 14.228], [7.567, 8.204, 8.471], [1.594, 2.268, 5.997], [10.159, 4.002, 5.386], [4.715, 6.122, 5.494], [6.066, 3.047, 6.3], [1.965, 3.874, 14.47], [5.596, 1.066, 9.698], [0.318, 7.854, 7.905], [0.245, 6.421, 8.679], [1.534, 9.689, 10.588], [8.157, 9.908, 6.37], [3.866, 0.738, 13.684], [4.162, 3.597, 8.357], [9.74, 2.839, 12.11], [2.823, 6.671, 12.472], [7.372, 3.883, 5.776], [3.384, 2.216, 7.958], [7.768, 0.681, 8.512], [3.17, 9.232, 7.263], [5.41, 7.195, 6.504], [4.03, 3.768, 9.932], [7.324, 5.631, 9.589], [0.89, 8.616, 11.704], [5.585, 6.609, 8.019], [2.811, 0.039, 6.37], [5.692, 7.578, 10.326], [9.612, 7.793, 6.784], [8.996, 4.578, 7.66], [4.389, 8.449, 6.572], [5.712, 3.369, 7.872], [4.169, 7.584, 12.593], [4.135, -0.105, 23.974], [8.825, 8.591, 14.105], [5.608, -0.104, 22.589], [2.106, -0.13, 19.818], [2.843, 8.652, 24.346], [8.128, 6.894, 22.395], [6.858, 5.022, 20.856], [9.417, 7.829, 20.166], [8.875, 9.723, 20.511], [8.131, 3.395, 22.396], [1.723, 8.603, 20.827], [4.136, 3.395, 23.977], [6.72, 5.148, 22.881], [5.235, 6.976, 16.903], [6.313, 3.156, 16.969], [5.603, 6.896, 22.587], [0.036, 1.645, 24.397], [0.036, 8.646, 24.4], [4.077, 5.696, 18.213], [2.785, 4.187, 18.678], [7.875, 3.346, 20.181], [5.553, 4.433, 18.229], [1.016, 5.154, 20.702], [2.882, -0.104, 22.389], [5.283, 8.644, 24.402], [0.021, -0.01, 19.594], [9.387, 3.395, 23.978], [4.455, 9.677, 11.217], [1.469, 5.15, 22.875], [5.449, 1.613, 18.142], [2.668, 6.522, 16.793], [9.653, 8.154, 16.402], [1.473, 1.647, 22.874], [0.352, 6.899, 22.584], [8.04, 0.054, 18.959], [6.723, 1.645, 22.882], [6.752, 1.647, 20.706], [7.773, 4.457, 16.378], [9.465, 4.76, 17.25], [7.524, 6.7, 19.998], [5.607, 3.396, 22.59], [2.874, 6.723, 19.563], [1.472, 8.648, 22.873], [0.356, -0.103, 22.584], [0.034, 5.147, 24.4], [5.281, 5.147, 24.403], [5.356, 6.797, 19.67], [5.931, 0.228, 19.259], [9.385, 6.896, 23.977], [8.134, -0.111, 22.397], [4.138, 9.662, 19.947], [9.688, 2.468, 20.118], [7.947, 2.631, 18.217], [9.573, 1.415, 18.328], [2.88, 3.398, 22.393], [9.39, -0.107, 23.976], [8.094, 5.148, 24.351], [8.096, 1.648, 24.352], [0.756, 6.981, 19.818], [2.84, 5.152, 24.346], [7.498, 0.384, 13.735], [8.39, 10.266, 15.972], [6.721, 8.646, 22.88], [2.876, 6.905, 22.391], [0.355, 3.398, 22.585], [2.844, 1.649, 24.346], [4.132, 6.898, 23.975], [5.284, 1.645, 24.403], [4.017, 7.768, 20.689], [6.984, 8.716, 20.731], [8.094, 8.645, 24.353], [1.311, 3.464, 19.654], [1.87, 1.706, 20.557], [0.228, 6.271, 18.021], [1.722, 0.29, 16.579], [4.57, 3.281, 15.587], [9.074, 2.009, 15.066], [1.699, 9.292, 12.973], [9.786, 8.532, 11.641], [2.329, 1.338, 15.638], [3.189, 1.151, 10.636], [9.843, 0.298, 12.817], [1.498, 1.591, 12.494], [0.16, 3.242, 17.914], [1.199, 7.55, 16.754], [8.566, 8.763, 15.58], [6.655, 1.544, 15.684], [2.795, 0.239, 12.333], [5.935, 9.252, 17.755], [7.938, 1.077, 15.048], [1.364, 8.435, 18.36], [6.366, 7.907, 17.217], [8.332, 9.657, 12.454], [7.141, 8.125, 15.818], [1.806, 9.364, 15.978], [0.287, 5.088, 12.788], [0.27, 0.63, 16.871], [7.479, 7.294, 18.074], [2.493, 0.384, 17.917], [3.362, 2.605, 14.48]]}, "run_times": ["melt and quench of 2 cells with the learned potential PET-MAD, 64 runs (172 atoms): 2,159 to 6,848 s each on 4 vCPUs (AMD EPYC, Intel Xeon).", "r²SCAN relaxation, 127 runs (172 atoms): 137 to 785 s each on 16 vCPUs (AMD EPYC, Intel Xeon).", "HSE06 single point, 4 runs (172 atoms): 536 to 922 s each on 16 vCPUs (AMD EPYC, Intel Xeon)."]}